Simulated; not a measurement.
{"title": "Diffusion of Cd through ZrSi₂, by Si vacancies", "series": ["Cd in silicides, on a non-metal's site", "Guests in ZrSi₂, on the Si site"], "method": "Plane-wave PAW DFT in our DFT code, in a neutral periodic cell of the ideal crystal, of fixed size, at 0 K, with no zero-point energy or spin–orbit coupling. The learned potential PET-MAD-S 1.6 proposed starting structures, and gives none of the values. r²SCAN relaxed them with quicker settings: a 2×2×2 k-mesh, a smearing of 0.2 eV, coarser grids, larger cores for a host's late metals, and plane waves that fade out around 390 eV. r²SCAN's energies are single points at those structures, on a 5×5×5 mesh (interpolated from a coarser one) with that cutoff at 390 eV and a search for lower electronic and magnetic states, and are extrapolated from a smearing of 0.1 eV to none. PBEsol, RPBE and optB86b-vdW gave single points on the coarse mesh, with spin only where r²SCAN has moments and with those structures stretched to each one's own lattice, and take r²SCAN's correction for the mesh.", "search": "The potential found 29 forms and tried 88 paths between them. r²SCAN then made 19 relaxations, screened the saddles that could matter by single points, and made 7 climbing-image elastic bands, from bent starts. No saddle's vibrations were calculated. The search allows one vacancy, within 5.1 Å of the guest, and at most one host atom on a wrong site, so it leaves out clusters of vacancies. This is diffusion through the perfect lattice, while in a real film grain boundaries are often much faster.", "definitions": "The migration barrier is the highest saddle of the lowest path found on which the guest can travel without end, over the defect's lowest form. The pair has to travel as a whole, so the vacancy must also get round the guest, or leave it and come back. A binding energy is positive where the two attract. The activation energies are the highest saddle over the lone guest on its site, with and without the cost of making the vacancy, and hold at low temperature while few guests are paired. But where a vacancy costs less than the binding energy, most guests on these sites are paired in equilibrium, so the one with equilibrium vacancies counts from the pair, and equals the migration barrier. Clusters aren't allowed for. A guest that prefers another sort of site has to pay that difference too. A removed host atom goes to a reservoir at either of two limits. Each is where the host meets that pure element (hexagonal close-packed Zr; diamond-cubic Si) or, if that comes first, where the other element's vacancies cost nothing. Each method has its own limits, which are named as in r²SCAN. These are outer bounds, which ignore antisites, the host's other compounds and any that the guest would form. A relaxation volume is by how much the defect would swell the crystal at a fixed shape (which the bulk modulus also assumes), and directions are on the conventional cell's three axes.", "known_errors": "Against measurements, the main method's activation energies with equilibrium vacancies, taken at a pure element's chemical potential or midway between the two and not at these records' narrower limits, were 51% off on average (2.25 eV, and at worst 101% too high, for Mo in MoSi₂) for 10 cases in TiC, ZrC, NbC, NiAl, MoSi₂, TiSi₂, CoSi₂ and TiN, and 9 were too high. That misses our mark for the values. The other functionals erred alike. The cell's size and the search's limits explain a part. The rest, which wasn't tested, is probably that real samples are off stoichiometry, and diffuse by clusters of defects or along boundaries. So diffusion in a real film may be many decades faster. The barrier wasn't checked apart from the other terms. In tests, a final mesh 1.6 times as dense moved 9 barriers by 0.01 eV on average (0.4% of their size, and 0.03 eV at most), and 21 vacancies' formation energies by 0.03 eV on average (1.4% of their size, and 0.13 eV at most). Cells of twice the size moved 14 barriers by 0.09 eV on average (3.0% of their size, and 0.39 eV at most), and 12 vacancies' formation energies by 0.07 eV on average (2.3% of their size, and 0.29 eV at most). VASP in our DFT code's place moved 7 barriers by 0.01 eV on average (0.3% of their size, and 0.02 eV at most), and 4 vacancies' formation energies by 0.01 eV on average (0.3% of their size, and 0.02 eV at most). The search can miss a lower path or form. Of 53 routes that a test searched again, twice as hard and with other potentials, 4 ended with a saddle or a resting form over 0.1 eV lower, and 2 with one that much higher, by up to 23% of the barrier. Binding energies are less sure in proportion. The denser mesh moved 7 of them by 0.03 eV on average (9% of their size, and 0.06 eV at most), and the larger cells moved 10 by 0.04 eV (10%, and 0.14 eV at most).", "host": {"name": "ZrSi₂", "structure": "ZrSi₂ type (C49)", "space_group": "Cmcm (63)", "r²SCAN lattice constants, Å": [3.688, 14.868, 3.666], "r²SCAN bulk modulus, GPa": 133, "supercell": "120 sites, at least 13.93 Å from their images", "formation energy, eV per atom": {"r²SCAN": -0.66, "PBEsol": -0.76, "RPBE": -0.63, "optB86b-vdW": -0.67}, "r²SCAN mean Bader charges, e": {"Zr": 1.44, "Si": -0.72}, "r²SCAN chemical potentials, in eV from the pure elements'": {"Zr-rich (where Si vacancies cost nothing)": {"Zr": -0.4, "Si": -0.79}, "Si-rich": {"Zr": -1.99, "Si": 0.0}}}, "values": {"migration barrier, eV": {"r²SCAN": 1.27, "PBEsol": 1.12, "RPBE": 1.07, "optB86b-vdW": 1.06}, "vacancy's formation energy, eV": {"against pure Si": {"r²SCAN": 0.79, "PBEsol": 1.18, "RPBE": 0.83, "optB86b-vdW": 1.02}, "Zr-rich (where Si vacancies cost nothing)": {"r²SCAN": 0.0, "PBEsol": 0.04, "RPBE": 0.0, "optB86b-vdW": 0.02}, "Si-rich": {"r²SCAN": 0.79, "PBEsol": 1.18, "RPBE": 0.83, "optB86b-vdW": 1.02}}, "activation energy with equilibrium vacancies, eV": {"Zr-rich (where Si vacancies cost nothing)": {"r²SCAN": 1.42, "PBEsol": 1.31, "RPBE": 1.2, "optB86b-vdW": 1.22}, "Si-rich": {"r²SCAN": 2.21, "PBEsol": 2.45, "RPBE": 2.03, "optB86b-vdW": 2.22}}, "binding energy of the lowest pair, eV": {"r²SCAN": -0.15, "PBEsol": -0.15, "RPBE": -0.14, "optB86b-vdW": -0.14}, "activation energy at a fixed concentration of vacancies, eV": {"r²SCAN": 1.42, "PBEsol": 1.26, "RPBE": 1.2, "optB86b-vdW": 1.2}, "the path's highest hop that moves the guest": {"in which": "the guest moves 2.14 Å", "its top over the lowest pair, eV": {"r²SCAN": 0.73, "PBEsol": 0.72, "RPBE": 0.57, "optB86b-vdW": 0.63}}, "directions": "That barrier is for travel within the (0 1 0) plane or any equivalent. A vacancy that goes further than 5.1 Å from the guest wasn't tried, and might open more directions at that barrier.", "migration barrier in all three dimensions (an upper bound), eV": {"r²SCAN": 2.44, "PBEsol": 2.32, "RPBE": 2.26, "optB86b-vdW": 2.29}, "agreement": "r²SCAN, PBEsol, RPBE and optB86b-vdW put the migration barrier from 1.06 to 1.27 eV, a spread of 17% of r²SCAN's value."}, "rates": {"about": "Each is log₁₀ of a rate in s⁻¹, as ν exp(−E/kT) with that functional's energy. ν is 4.7 THz, the frequency in a sine-shaped well of the limiting hop's r²SCAN height, length and mass. That leaves out the entropy and the number of equivalent hops, which can add two or more decades, and an error of 0.1 eV is 0.75 decades at 400 °C.", "one pair's passages over the highest saddle": {"100 °C": {"r²SCAN": -4.4, "PBEsol": -2.4, "RPBE": -1.8, "optB86b-vdW": -1.7}, "400 °C": {"r²SCAN": 3.2, "PBEsol": 4.3, "RPBE": 4.7, "optB86b-vdW": 4.7}, "800 °C": {"r²SCAN": 6.7, "PBEsol": 7.4, "RPBE": 7.7, "optB86b-vdW": 7.7}}}, "the lowest form, in r²SCAN": {"form": "The guest is on a site of Si, 0.01 Å from its centre. Empty site: Si (5.1 Å from the guest).", "guest's nearest atoms' distances, Å": {"Si": [2.67, 2.68, 2.68, 2.69, 3.38, 3.4, 3.41, 3.41], "Zr": [2.92, 2.92, 2.92, 2.93]}, "guest's Bader charge, e": -0.2, "guest's Bader volume, Å³": 18.4, "guest's moment, μB": 0.0, "relaxation volume, Å³": 1.9, "atoms around the guest (x y z from it, Å)": "Si 1.90 0.00 -1.87; Si -1.90 -0.01 1.88; Si -1.91 -0.01 -1.88; Si 1.92 0.04 1.88; Zr 1.91 2.20 -0.02; Zr -0.01 -2.21 1.92; Zr -1.93 2.20 0.00; Zr 0.00 -2.21 -1.92; Si 0.00 2.86 -1.81; Si 1.80 -2.88 0.00; Si -1.82 -2.88 -0.01; Si 0.04 2.89 1.81"}, "the highest saddle, in r²SCAN": {"on a hop in which": "an atom of Si moves 2.56 Å", "that atom's nearest atoms' distances, Å": {"Zr": [2.63, 2.64, 3.41], "Si": [2.7, 2.8, 2.97, 3.1, 3.16], "Cd": [2.9]}, "guest's nearest atoms' distances, Å": {"Si": [2.66, 2.68, 2.81, 2.9, 3.18, 3.28], "Zr": [2.9, 2.9, 2.98, 2.99]}, "guest's Bader charge, e": -0.17, "guest's Bader volume, Å³": 19.0, "guest's moment, μB": 0.0, "relaxation volume, Å³": 5.3, "atoms around the guest (x y z from it, Å)": "Si -1.99 0.03 1.76; Si 1.80 -0.01 -1.99; Si -1.99 0.02 -1.98; Si 2.73 -0.13 0.97; Zr 1.77 -2.29 -0.18; Zr -0.18 2.26 1.81; Zr -2.03 -2.17 -0.12; Zr -0.12 2.20 -2.02; Si 1.72 2.67 -0.09; Si -0.11 -2.81 1.68; Si -0.14 -2.89 -1.96"}, "path": {"about": "Energies here are r²SCAN's with the quicker settings, over form A, which is the lowest with the final ones. These hops can be repeated without end, and each round advances the guest by 1.83 Å along [0 0 1] on average.", "forms": {"A": {"energy, eV": 0.0, "form": "The guest is on a site of Si, 0.01 Å from its centre. Empty site: Si (5.1 Å from the guest)."}, "B": {"energy, eV": 0.39, "form": "The guest is on a site of Si, 0.22 Å from its centre. Empty site: Si (2.4 Å from the guest)."}, "C": {"energy, eV": 0.61, "form": "The guest is on a site of Si, 0.01 Å from its centre. Empty site: Si (3.7 Å from the guest)."}}, "hops": [{"from": "B", "to": "C", "in which": "an atom of Si moves 2.56 Å", "top, eV": 1.24}, {"from": "C", "to": "B", "in which": "an atom of Si moves 2.56 Å", "top, eV": 1.24}, {"from": "B", "to": "B", "in which": "the guest moves 2.14 Å", "top, eV": 0.72}]}, "run_times": ["r²SCAN relaxation of the perfect supercell, in our DFT code (120 atoms): 83 s on 16 vCPUs (AMD EPYC).", "r²SCAN single points at the full cutoff, on the fine mesh with a search for lower electronic states, and on the coarse mesh, in our DFT code, 9 runs (119 to 120 atoms): 26 to 35 s each on one H100.", "single points in PBEsol, RPBE, optB86b-vdW, in our DFT code, 4 runs (119 to 120 atoms): 9 to 27 s each on one H100.", "relaxations of a reference crystal or molecule in each functional, in our DFT code, 8 runs (2 to 8 atoms): 5 to 55 s each on 8 vCPUs (AMD EPYC, AMD EPYC 9755, Intel Xeon 6975P-C).", "a search for forms and paths with the learned potential PET-MAD-S 1.6, which only proposes structures (119 atoms): 967 s on 8 vCPUs (AMD EPYC).", "a stretch of the search for the lowest path, which is many r²SCAN relaxations and elastic bands, in our DFT code (119 atoms): 163 s on one H100.", "a search for single sites' forms with the learned potential PET-MAD-S 1.6, which only proposes structures, 2 runs (119 to 120 atoms): 237 to 481 s each on 4 vCPUs (AMD EPYC, Intel Xeon).", "r²SCAN relaxations of one site, in our DFT code, 2 runs (119 to 120 atoms): 147 to 427 s each on 8 vCPUs (AMD EPYC, AMD EPYC 9755)."]}